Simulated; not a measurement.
{"material": "amorphous SiO₂/largely crystalline HfO₂ with an oxide layer of 75% Sr and 25% Ge", "family": "dipole layers between amorphous silica and largely crystalline hafnia", "design": {"dopant": "Ge", "codopant": "Sr", "share": 75}, "added_cations_1e14_per_cm2": {"Ge": 1.81, "Sr": 5.44}, "method": "Learned potentials made this structure. NEP89 quenched the two films, and PET-MAD relaxed them, and then, with every mass set to 25 u, melted the middle of the stack at 5000 K, held it at 3200 K for 4.5 ps, cooled it to 1400 K in 9 ps and then to 100 K, and relaxed it. r²SCAN at 500 eV (PAW, Γ point, dipole correction) then relaxed it for up to 12 steps, towards 0.12 eV/Å. Atoms tagged 0 stayed where the potentials put them, and those tagged 2 moved as one body. The undoped stacks' and crystalline oxides' values were calculated beforehand in the DFT code, with the same PAW files. A threshold shift is the vacuum step of a blank, which is the same stack with a layer of HfO₂, less this stack's.", "check_against_measurements": "This method missed its check: for six elements, differences between mean shifts were 0.32 V off, where 0.25 was allowed and predicting no change gives 0.44. That supports a large change's direction, and not its size. The other quantities are unchecked. No measured shift was compared for Ge. Measured with Sr alone, in other stacks: the most negative of five caps of unknown dose (Kirsch et al., Applied Physics Letters, 2008), whose shifts were 0.25 to 0.6 V in size (Sivasubramani et al., VLSI Symposium 2007).", "limits": "There is no silicon channel, gate metal or fixed charge, and the layer was put at the interface by hand. The potentials have no explicit long-range electrostatics. PET-MAD's energies favour large dipoles more than r²SCAN's do, so it probably exaggerates differences between layers. The slab's free faces can set its gap. The melt's height is fixed by an assumed volume for each oxide, which the added thickness mostly repeats.", "note": "This is one small glass. Its step scatters from glass to glass by 0.6 to 1.2 V, depending on the layer, so only the mean of many is a prediction. A state's shares are as the DFT code divides it among the atoms, and another division would give other shares.", "zero_of_the_shifts": "The blank only adds HfO₂ to HfO₂, which should shift nothing, yet its vacuum step lies 0.26 ± 0.05 V from that of the stack with no layer, for an unknown cause. So the zero of these shifts is unsure by about that much, and those from the blank were mostly more negative than the measured ones.", "threshold_shift_of_all_cells_V": {"mean": -0.923, "standard_error": 0.083, "cells": 128, "mean_from_the_stack_with_no_layer": -0.659}, "r2SCAN": {"vacuum_step_hafnia_less_silica_eV": 0.438, "slab_gap_eV": 3.726, "highest_filled_state_shares": {"O": 0.96, "Si": 0.0, "Hf": 0.04, "Sr": 0.0, "Ge": 0.0}, "lowest_empty_state_shares": {"O": 0.67, "Si": 0.25, "Hf": 0.01, "Sr": 0.04, "Ge": 0.02}, "threshold_shift_V": -2.26, "largest_force_left_eV_per_angstrom": 0.088, "dopants": {"Ge": {"effective_coordination_number": 3.97, "oxygen_bond_angstrom": 1.76, "share_of_its_oxygens_on_Si": 0.38, "share_of_its_oxygens_on_Hf": 0.62}, "Sr": {"effective_coordination_number": 5.06, "oxygen_bond_angstrom": 2.515, "share_of_its_oxygens_on_Si": 0.38, "share_of_its_oxygens_on_Hf": 0.71}}, "Si_O_Si_bridges": 43, "oxygens_on_one_Si": 10, "O_O_bonds": 0}, "structure_from_the_learned_potentials": {"cell_angstrom": [10.5, 10.5, 29.0], "elements": "O O Si O O O O O O Si Si Si Si O O Si O Si O O O Si Si O O Si O O Si O O O O Si O Si Si O O Si O O O O O O O O Si O O O Si O O O O Si Si Si Si O Si Si O O O O O Si O O Hf O O Hf O Hf Hf O O O Hf Hf O O Hf O Hf O Hf O O O Hf O Hf O O O O O Hf O O O O O O O O O O O O O O O O Hf O O Hf Hf O O O Hf O O Hf Hf O O O Hf O O Hf Hf O Hf Hf Hf Sr Sr Sr Ge Sr O Ge O O O O O O O O Sr Sr O", "tags": "110010010100100011101110111010101001111001101001011001010110000100111010212121212121211122222212111112212222111211112111111211222211222212212122111111111111111111", "positions_angstrom": [[0.29, 3.057, 12.623], [4.367, 8.621, 9.822], [0.344, 5.976, 6.137], [9.718, 9.804, 5.325], [1.78, 9.138, 9.647], [4.152, 6.838, 7.824], [7.251, 0.693, 5.21], [9.468, 3.46, 10.275], [0.529, 8.757, 7.444], [6.392, 1.549, 10.372], [0.458, 9.596, 8.816], [3.5, 6.407, 6.397], [2.57, 5.271, 11.004], [6.832, 5.11, 6.687], [0.654, 3.058, 7.868], [5.507, 4.121, 6.555], [6.853, 0.152, 9.65], [9.576, 9.056, 11.452], [7.909, 5.366, 9.134], [6.113, 8.684, 7.829], [2.97, 2.2, 8.476], [4.154, 3.057, 9.206], [8.036, 4.171, 10.234], [4.323, 5.068, 5.94], [0.43, 8.559, 12.203], [1.733, 8.903, 13.099], [6.425, 6.541, 13.174], [5.189, 3.599, 8.063], [1.396, 1.998, 8.796], [5.562, 2.706, 5.683], [7.753, 4.848, 11.668], [8.28, 10.356, 7.413], [7.087, 2.914, 9.89], [6.818, 10.139, 8.096], [4.544, 0.043, 5.293], [2.913, 8.416, 10.507], [6.844, 4.941, 12.999], [6.864, 9.451, 13.151], [9.751, 9.31, 9.862], [5.759, 1.071, 5.847], [3.595, 9.379, 7.444], [2.413, 7.615, 13.867], [5.585, 3.929, 12.879], [9.48, 6.137, 7.066], [4.82, 1.921, 10.193], [8.721, 3.647, 7.417], [3.735, 7.748, 5.435], [2.708, 6.825, 10.603], [0.486, 8.895, 5.81], [1.262, 2.224, 10.405], [8.456, 7.904, 11.637], [1.92, 6.02, 6.614], [4.563, 8.34, 8.248], [6.764, 1.299, 11.936], [1.916, 9.595, 5.365], [3.587, 4.279, 10.17], [0.292, 7.362, 5.24], [2.232, 5.942, 14.031], [7.688, 0.371, 12.913], [8.717, 0.44, 5.941], [3.476, 9.358, 5.815], [0.119, 4.393, 5.658], [10.071, 3.192, 6.652], [0.336, 3.417, 11.094], [9.642, 1.796, 5.94], [0.574, 0.648, 8.44], [0.661, 5.804, 14.43], [2.955, 9.156, 11.963], [7.762, 1.287, 14.243], [8.234, 5.179, 7.554], [9.093, 10.427, 12.225], [5.866, 0.78, 7.443], [6.621, 5.888, 22.264], [10.016, 5.036, 16.772], [4.872, 7.001, 21.973], [6.533, 8.932, 17.32], [6.62, 4.515, 23.736], [7.032, 3.907, 19.779], [1.374, 3.224, 23.364], [1.343, 6.993, 18.812], [3.123, 4.515, 23.735], [6.603, 0.701, 20.11], [8.373, 8.474, 23.36], [3.272, 3.61, 16.371], [1.375, 9.729, 21.777], [0.606, 8.18, 16.278], [9.812, 4.032, 18.494], [4.643, 1.282, 13.957], [3.121, 5.888, 22.261], [3.122, 9.765, 23.736], [10.122, 0.641, 22.26], [10.122, 4.517, 23.736], [3.123, 2.074, 23.79], [6.623, 7.324, 23.789], [1.205, 8.885, 19.713], [1.374, 4.479, 21.78], [9.87, 6.83, 15.873], [9.741, 5.634, 19.932], [3.128, 2.12, 17.802], [8.201, 10.177, 17.625], [9.632, 8.493, 19.587], [8.371, 4.479, 21.781], [8.373, 3.224, 23.363], [3.024, 5.184, 17.616], [10.122, 2.076, 23.788], [3.122, 7.324, 23.786], [4.872, 1.753, 21.973], [10.122, 7.327, 23.788], [1.281, 3.912, 19.214], [7.794, 4.938, 18.259], [0.087, 2.236, 17.584], [8.371, 9.729, 21.776], [8.562, 2.766, 19.397], [1.397, 10.192, 18.235], [5.204, 10.372, 17.692], [3.101, 0.956, 20.133], [8.372, 7.004, 21.972], [3.467, 5.971, 20.175], [6.598, 6.004, 20.186], [6.02, 2.556, 14.278], [6.912, 8.549, 19.475], [5.519, 3.056, 18.94], [8.409, 10.274, 19.6], [6.622, 0.638, 22.263], [5.213, 3.423, 15.857], [3.298, 5.552, 15.166], [10.122, 9.767, 23.729], [1.374, 8.474, 23.36], [4.872, 9.726, 21.779], [1.374, 1.756, 21.973], [8.321, 6.89, 19.235], [1.486, 1.64, 18.919], [4.873, 4.477, 21.778], [6.623, 2.074, 23.789], [6.623, 9.765, 23.735], [4.873, 8.472, 23.362], [3.252, 8.632, 19.678], [8.372, 1.755, 21.972], [3.122, 0.638, 22.264], [4.907, 7.651, 19.873], [1.372, 7.004, 21.971], [4.813, 1.224, 19.084], [10.121, 5.889, 22.264], [4.873, 3.223, 23.362], [10.107, 3.554, 14.819], [6.264, 5.729, 16.292], [10.367, 10.443, 16.33], [2.17, 5.454, 19.113], [2.926, 7.593, 16.86], [1.972, 2.942, 15.129], [7.621, 7.826, 13.182], [5.2, 7.319, 17.961], [2.708, 5.19, 12.629], [7.585, 4.411, 14.354], [5.864, 8.288, 15.602], [8.736, 7.689, 14.458], [10.27, 0.548, 20.106], [1.714, 10.178, 14.034], [1.063, 4.816, 10.676], [4.595, 9.432, 14.024], [2.454, 1.89, 13.057], [8.229, 7.326, 17.23]]}, "structure_after_r2SCAN": {"cell_angstrom": [10.5, 10.5, 29.0], "elements": "O O Si O O O O O O Si Si Si Si O O Si O Si O O O Si Si O O Si O O Si O O O O Si O Si Si O O Si O O O O O O O O Si O O O Si O O O O Si Si Si Si O Si Si O O O O O Si O O Hf O O Hf O Hf Hf O O O Hf Hf O O Hf O Hf O Hf O O O Hf O Hf O O O O O Hf O O O O O O O O O O O O O O O O Hf O O Hf Hf O O O Hf O O Hf Hf O O O Hf O O Hf Hf O Hf Hf Hf Sr Sr Sr Ge Sr O Ge O O O O O O O O Sr Sr O", "tags": "110010010100100011101110111010101001111001101001011001010110000100111010212121212121211122222212111112212222111211112111111211222211222212212122111111111111111111", "positions_angstrom": [[0.29, 2.956, 12.566], [4.355, 8.614, 9.821], [0.344, 5.976, 6.137], [9.718, 9.804, 5.325], [1.784, 9.133, 9.646], [4.152, 6.838, 7.824], [7.251, 0.693, 5.21], [9.508, 3.398, 10.2], [0.529, 8.757, 7.444], [6.394, 1.524, 10.372], [0.458, 9.596, 8.816], [3.5, 6.407, 6.397], [2.57, 5.232, 10.988], [6.832, 5.11, 6.687], [0.654, 3.058, 7.868], [5.507, 4.121, 6.555], [6.852, 0.13, 9.644], [9.531, 8.949, 11.428], [7.923, 5.332, 9.134], [6.113, 8.684, 7.829], [2.99, 2.178, 8.419], [4.155, 3.034, 9.191], [8.078, 4.11, 10.211], [4.323, 5.068, 5.94], [0.403, 8.448, 12.142], [1.68, 8.75, 13.094], [6.415, 6.412, 13.095], [5.189, 3.599, 8.063], [1.421, 1.988, 8.767], [5.562, 2.706, 5.683], [7.839, 4.751, 11.659], [8.28, 10.356, 7.413], [7.111, 2.865, 9.867], [6.818, 10.139, 8.096], [4.544, 0.043, 5.293], [2.904, 8.384, 10.514], [6.873, 4.831, 12.952], [6.773, 9.361, 13.128], [9.742, 9.266, 9.842], [5.759, 1.071, 5.847], [3.595, 9.379, 7.444], [2.344, 7.451, 13.842], [5.62, 3.82, 12.791], [9.48, 6.137, 7.066], [4.826, 1.897, 10.169], [8.721, 3.647, 7.417], [3.735, 7.748, 5.435], [2.714, 6.789, 10.588], [0.486, 8.895, 5.81], [1.322, 2.21, 10.371], [8.385, 7.831, 11.614], [1.92, 6.02, 6.614], [4.563, 8.34, 8.248], [6.764, 1.242, 11.927], [1.916, 9.595, 5.365], [3.578, 4.253, 10.127], [0.292, 7.362, 5.24], [2.2, 5.769, 14.014], [7.637, 0.251, 12.894], [8.717, 0.44, 5.941], [3.476, 9.358, 5.815], [0.119, 4.393, 5.658], [10.071, 3.192, 6.652], [0.357, 3.378, 11.06], [9.642, 1.796, 5.94], [0.574, 0.648, 8.44], [0.63, 5.565, 14.383], [2.925, 9.082, 11.993], [7.742, 1.153, 14.23], [8.234, 5.179, 7.554], [9.05, 10.315, 12.217], [5.866, 0.78, 7.443], [6.462, 5.462, 22.16], [9.891, 4.725, 16.688], [4.713, 6.575, 21.869], [6.436, 8.59, 17.247], [6.461, 4.089, 23.632], [6.872, 3.509, 19.656], [1.214, 2.798, 23.26], [1.152, 6.621, 18.782], [2.964, 4.089, 23.631], [6.422, 0.286, 19.997], [8.213, 8.048, 23.256], [3.221, 3.307, 16.324], [1.216, 9.303, 21.673], [0.477, 7.838, 16.261], [9.642, 3.639, 18.365], [4.633, 1.147, 13.83], [2.962, 5.462, 22.157], [2.962, 9.339, 23.632], [9.963, 0.215, 22.156], [9.963, 4.091, 23.633], [2.963, 1.648, 23.687], [6.463, 6.898, 23.685], [1.033, 8.54, 19.618], [1.214, 4.053, 21.676], [9.748, 6.526, 15.786], [9.58, 5.216, 19.832], [3.007, 1.76, 17.677], [8.066, 9.83, 17.551], [9.479, 8.109, 19.496], [8.211, 4.053, 21.677], [8.213, 2.798, 23.26], [2.794, 4.826, 17.543], [9.963, 1.65, 23.684], [2.962, 6.898, 23.682], [4.713, 1.327, 21.869], [9.963, 6.901, 23.684], [1.101, 3.506, 19.125], [7.644, 4.553, 18.147], [-0.04, 1.885, 17.419], [8.211, 9.303, 21.672], [8.392, 2.358, 19.256], [1.248, 9.836, 18.121], [5.045, 10.018, 17.497], [2.94, 0.572, 20.007], [8.212, 6.578, 21.868], [3.304, 5.572, 20.069], [6.434, 5.609, 20.075], [6.002, 2.421, 14.181], [6.778, 8.167, 19.382], [5.371, 2.639, 18.818], [8.263, 9.886, 19.525], [6.462, 0.212, 22.159], [5.167, 3.205, 15.774], [3.272, 5.378, 15.141], [9.962, 9.341, 23.626], [1.214, 8.048, 23.256], [4.712, 9.3, 21.675], [1.214, 1.33, 21.869], [8.179, 6.497, 19.154], [1.362, 1.281, 18.788], [4.714, 4.051, 21.674], [6.464, 1.648, 23.685], [6.464, 9.339, 23.631], [4.713, 8.046, 23.258], [3.116, 8.246, 19.509], [8.213, 1.329, 21.868], [2.962, 0.212, 22.16], [4.758, 7.259, 19.785], [1.212, 6.578, 21.867], [4.664, 0.812, 18.966], [9.962, 5.463, 22.16], [4.714, 2.797, 23.258], [10.087, 3.246, 14.793], [6.15, 5.481, 16.179], [10.199, 10.099, 16.228], [1.959, 5.073, 19.059], [2.754, 7.278, 16.91], [1.968, 2.716, 15.02], [7.552, 7.741, 13.186], [5.066, 6.998, 17.842], [2.718, 5.084, 12.594], [7.592, 4.296, 14.312], [5.963, 8.005, 15.454], [8.758, 7.615, 14.388], [10.135, 0.137, 20.002], [1.622, 10.005, 14.057], [1.058, 4.792, 10.65], [4.508, 9.331, 14.221], [2.414, 1.669, 12.961], [8.104, 6.966, 17.148]]}, "run_times": ["melt and quench of 2 cells with the learned potential PET-MAD, 64 runs (162 atoms): 2,434 to 6,188 s each on 4 vCPUs (AMD EPYC, Intel Xeon).", "r²SCAN relaxation, 128 runs (162 atoms): 106 to 1,242 s each on 16 vCPUs (AMD EPYC, Intel Xeon).", "HSE06 single point, 4 runs (162 atoms): 413 to 866 s each on 16 vCPUs (AMD EPYC, Intel Xeon)."]}